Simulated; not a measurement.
{"formula": "MgFeV(P2O7)2", "space_group": "P1", "property": "electric field gradients and quadrupole couplings", "method": {"name": "r²SCAN+U (U = 2.5 eV on Fe and 1 eV on V)", "program": "dft", "known_error": "In our tests on 74 crystals, none a known magnet or with a U, 83 quadrupole couplings lay typically 10% from the measured ones, but small ones can be far off, and in four salts with nearly degenerate d orbitals Fe's Mössbauer splittings were mostly 1.6 to 3 times too large."}, "notes": ["The gradients are for atoms at rest. Vzz is the tensor's principal value of largest size. A coupling is the size of eQVzz/h, for the isotope's tabulated quadrupole moment Q (Stone, IAEA, INDC(NDS)-0833, 2021). A site's number counts its element's sites in the structure's order.", "The gradients are those of the magnetic state, whose order, uneven filling of the orbitals or slight distortion can give a site a gradient or an asymmetry that the structure's symmetry forbids. Where it makes a site's atoms differ, the largest is given. An NQR line leaves out the hyperfine field of that order, which would split it.", "The remaining notes are on the crystal's structure and ground state.", "In our tests on oxides, the gap in r²SCAN with a U missed measured ones by 0.5 eV on average, and was about as often too wide as too narrow.", "r²SCAN+U can choose the wrong magnetic order, or give one to a crystal that really has none."], "caution": "Some of these results are doubtful; see the notes after them.", "structure": {"cell": {"a": 4.885, "b": 6.869, "c": 8.221, "alpha": 90.1, "beta": 88.61, "gamma": 70.92}, "sites": [["Mg", "1a", -0.0029, -0.0074, 0.008], ["Fe", "1a", 1.0106, 0.9633, 0.62], ["V", "1a", 0.5788, 0.4294, 0.1441], ["P", "1a", 0.0273, 0.6087, 0.9163], ["P", "1a", 0.186, 0.1787, 0.3214], ["P", "1a", 0.4156, 0.2078, 0.8171], ["P", "1a", 0.5956, 0.7805, 0.4143], ["O", "1a", 0.0677, 0.1872, 0.4927], ["O", "1a", 0.1993, 0.6616, 0.0549], ["O", "1a", 0.2014, 0.0881, 0.8295], ["O", "1a", 0.2373, 0.4464, 0.794], ["O", "1a", 0.3311, 0.3364, 0.2885], ["O", "1a", 0.4051, 0.7868, 0.5632], ["O", "1a", 0.4187, 0.9542, 0.2873], ["O", "1a", 0.5719, 0.1964, 0.9801], ["O", "1a", 0.6193, 0.1539, 0.6735], ["O", "1a", 0.6688, 0.5848, 0.3136], ["O", "1a", 0.7928, 0.5265, 0.9728], ["O", "1a", 0.8701, 0.8267, 0.4516], ["O", "1a", 0.9178, 0.8097, 0.8217], ["O", "1a", 0.9593, 0.1836, 0.1924]], "relaxed_in": "r²SCAN+U (U = 2.5 eV on Fe and 1 eV on V)", "starting_structure": "a calculated one from the Materials Project"}, "values": {"sites": {"Mg": {"Vzz_1e21_V_per_m2": -2.09, "asymmetry": 0.35, "isotope": "25Mg", "quadrupole_coupling_size_MHz": 10.1, "highest_NQR_line_MHz": 2.95}, "Fe": {"Vzz_1e21_V_per_m2": -4.17, "asymmetry": 0.71}, "V": {"Vzz_1e21_V_per_m2": -5.92, "asymmetry": 0.58, "Vzz_axis": "towards a neighbouring O", "isotope": "51V", "quadrupole_coupling_size_MHz": 7.45, "highest_NQR_line_MHz": 1.54}, "P1": {"Vzz_1e21_V_per_m2": 4.0, "asymmetry": 0.7}, "P2": {"Vzz_1e21_V_per_m2": 5.56, "asymmetry": 0.63}, "P3": {"Vzz_1e21_V_per_m2": 5.14, "asymmetry": 0.63}, "P4": {"Vzz_1e21_V_per_m2": 6.16, "asymmetry": 0.03}, "O1": {"Vzz_1e21_V_per_m2": 9.09, "asymmetry": 0.38, "isotope": "17O", "quadrupole_coupling_size_MHz": 5.63, "highest_NQR_line_MHz": 1.64}, "O2": {"Vzz_1e21_V_per_m2": -8.14, "asymmetry": 0.99, "isotope": "17O", "quadrupole_coupling_size_MHz": 5.04, "highest_NQR_line_MHz": 1.34}, "O3": {"Vzz_1e21_V_per_m2": 9.33, "asymmetry": 0.37, "isotope": "17O", "quadrupole_coupling_size_MHz": 5.78, "highest_NQR_line_MHz": 1.69}, "O4": {"Vzz_1e21_V_per_m2": 13.1, "asymmetry": 0.49, "isotope": "17O", "quadrupole_coupling_size_MHz": 8.13, "highest_NQR_line_MHz": 2.34}, "O5": {"Vzz_1e21_V_per_m2": 9.71, "asymmetry": 0.25, "isotope": "17O", "quadrupole_coupling_size_MHz": 6.01, "highest_NQR_line_MHz": 1.78}, "O6": {"Vzz_1e21_V_per_m2": 9.68, "asymmetry": 0.4, "isotope": "17O", "quadrupole_coupling_size_MHz": 5.99, "highest_NQR_line_MHz": 1.74}, "O7": {"Vzz_1e21_V_per_m2": 12.6, "asymmetry": 0.54, "isotope": "17O", "quadrupole_coupling_size_MHz": 7.78, "highest_NQR_line_MHz": 2.22}, "O8": {"Vzz_1e21_V_per_m2": 8.9, "asymmetry": 0.54, "isotope": "17O", "quadrupole_coupling_size_MHz": 5.51, "highest_NQR_line_MHz": 1.57}, "O9": {"Vzz_1e21_V_per_m2": 9.57, "asymmetry": 0.26, "isotope": "17O", "quadrupole_coupling_size_MHz": 5.92, "highest_NQR_line_MHz": 1.75}, "O10": {"Vzz_1e21_V_per_m2": 9.86, "asymmetry": 0.08, "isotope": "17O", "quadrupole_coupling_size_MHz": 6.1, "highest_NQR_line_MHz": 1.83}, "O11": {"Vzz_1e21_V_per_m2": 9.74, "asymmetry": 0.08, "isotope": "17O", "quadrupole_coupling_size_MHz": 6.03, "highest_NQR_line_MHz": 1.81}, "O12": {"Vzz_1e21_V_per_m2": 9.56, "asymmetry": 0.16, "isotope": "17O", "quadrupole_coupling_size_MHz": 5.92, "highest_NQR_line_MHz": 1.77}, "O13": {"Vzz_1e21_V_per_m2": 9.23, "asymmetry": 0.49, "isotope": "17O", "quadrupole_coupling_size_MHz": 5.71, "highest_NQR_line_MHz": 1.64}, "O14": {"Vzz_1e21_V_per_m2": 8.88, "asymmetry": 0.62, "isotope": "17O", "quadrupole_coupling_size_MHz": 5.5, "highest_NQR_line_MHz": 1.55}}}, "ground_state": {"method": "r²SCAN+U", "program": "dft", "energy_above_hull_meV_per_atom": 26, "magnetic_order": "antiferromagnetic"}, "notes_on_the_results": {"notes": ["By Löwdin's projections, V's d orbitals hold 3.15 electrons, and dxy + dx²−y² − (dxz + dyz)/2 − dz² is −0.67, with z along the axis of Vzz. These counts move charge from anions to cations, so they compare only between sites with like neighbours, and to about 0.03 electron. A positive imbalance makes Vzz more positive, but uneven p orbitals, which aren't counted, often outweigh it.", "Where the asymmetry is near 1, Vzz's sign and axis say little.", "The remaining notes are on the crystal's structure and ground state.", "The electrons with a U may settle in several states, and this is the lowest that a search found in this cell."]}, "run_times": {"this_property": ["r²SCAN+U single point with electric field gradients (42 atoms, 80 k-points, spin-polarised): 1.9 min on 16 vCPUs (AMD EPYC).", "r²SCAN+U single point (42 atoms, 80 k-points, spin-polarised): 2.5 min on 16 vCPUs (AMD EPYC).", "Together these used 69 vCPU-minutes."]}}